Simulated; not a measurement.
{"series": "Ions by the loss of Br from VBrₙ, in the gas", "what_changes": "the number of Br ligands, n", "about": "These values are gathered from the members' own records, and the series may have further members that aren't given here. A pair of members is compared in the methods that have both. The methods disagree on it if two put it in opposite orders, each by more than any stated margin, and it's otherwise too close to tell if one is within that margin. Signs are counted likewise. A percentage is null where the mean size is within the margin. Agreement between methods doesn't show that they're right.", "quantities": [{"quantity": "the threshold at 0 K of dissociative attachment, with the electron on what is lost, in eV", "methods_and_checks": ["A threshold is the least energy that an electron has to bring for the parts at rest, with no barrier or resonance calculated, and a negative one means that the step gives out energy. Single points in PySCF, in a triple-zeta basis with diffuse functions (quadruple zeta for CCSD(T)), on ωB97X-D3(BJ) structures, with a shared spin–orbit shift and, unless the value is vertical, zero-point energy. A member may never have been made. Each ion has the lowest form that any start reached. Other isomers weren't searched for, and may lie lower. Thresholds of attachment aren't checked against measurements."], "members": [{"member": "e⁻ + VBr → V + Br⁻", "note": "The methods disagree on the spin of V: the sextet is lower in PBE0-D3(BJ) and r²SCAN-D4, by up to 0.53 eV. The relaxed V is taken as the quartet in every method.", "ωB97M-V": 0.36, "PBE0-D3(BJ)": 0.83, "r²SCAN-D4": 1.02, "B2GP-PLYP-D3(BJ)": 0.36, "CCSD(T)": 0.29}, {"member": "e⁻ + VBr2 → VBr + Br⁻", "ωB97M-V": 0.75, "PBE0-D3(BJ)": 0.79, "r²SCAN-D4": 0.8, "B2GP-PLYP-D3(BJ)": 0.91, "CCSD(T)": 1.01}, {"member": "e⁻ + VBr3 → VBr2 + Br⁻", "note": "In B2GP-PLYP-D3(BJ), VBr3 slid away from the electronic state that it started in.", "ωB97M-V": -0.59, "PBE0-D3(BJ)": -0.4, "r²SCAN-D4": -0.18, "B2GP-PLYP-D3(BJ)": -0.46, "CCSD(T)": -0.42}, {"member": "e⁻ + VBr4 → VBr3 + Br⁻", "note": "ωB97M-V is 0.51 eV from CCSD(T) for this value, so the main value is unsure. CCSD(T) is unsure, since its triples move it by 0.90 eV for this value. Its own record has more doubts.", "ωB97M-V": -1.12, "PBE0-D3(BJ)": -0.83, "r²SCAN-D4": -0.45, "B2GP-PLYP-D3(BJ)": -0.18, "CCSD(T)": -0.61}], "agreement": {"margin": 0.05, "all methods": {"on_each_member's_sign": {"agree": 4, "disagree": 0}, "on_each_pair's_order": {"agree": 4, "disagree": 2}}, "PBE0-D3(BJ) against ωB97M-V": {"on_each_member's_sign": {"agree": 4, "disagree": 0}, "on_each_pair's_order": {"agree": 5, "disagree": 0, "too_close_to_tell": 1}, "mean_difference": 0.248, "mean_absolute_difference_as_percent_of_the_mean_size": 35.1, "mean_absolute_difference_in_changes_between_members_as_percent_of_their_mean_size": 21.2}, "r²SCAN-D4 against ωB97M-V": {"on_each_member's_sign": {"agree": 4, "disagree": 0}, "on_each_pair's_order": {"agree": 5, "disagree": 1}, "mean_difference": 0.448, "mean_absolute_difference_as_percent_of_the_mean_size": 63.5, "mean_absolute_difference_in_changes_between_members_as_percent_of_their_mean_size": 32.2}, "B2GP-PLYP-D3(BJ) against ωB97M-V": {"on_each_member's_sign": {"agree": 4, "disagree": 0}, "on_each_pair's_order": {"agree": 5, "disagree": 1}, "mean_difference": 0.308, "mean_absolute_difference_as_percent_of_the_mean_size": 43.6, "mean_absolute_difference_in_changes_between_members_as_percent_of_their_mean_size": 43.4}, "CCSD(T) against ωB97M-V": {"on_each_member's_sign": {"agree": 4, "disagree": 0}, "on_each_pair's_order": {"agree": 6, "disagree": 0}, "mean_difference": 0.218, "mean_absolute_difference_as_percent_of_the_mean_size": 35.8, "mean_absolute_difference_in_changes_between_members_as_percent_of_their_mean_size": 27.9}}}, {"quantity": "the threshold at 0 K of dissociative ionisation, in eV", "methods_and_checks": ["A threshold is the least energy that an electron has to bring for the parts at rest, with no barrier or resonance calculated, and a negative one means that the step gives out energy. Single points in PySCF, in a triple-zeta basis with diffuse functions (quadruple zeta for CCSD(T)), on ωB97X-D3(BJ) structures, with a shared spin–orbit shift and, unless the value is vertical, zero-point energy. A member may never have been made. Each ion has the lowest form that any start reached. Other isomers weren't searched for, and may lie lower. The check that follows covers only the members that are marked as within it. On 16 measured thresholds of dissociative ionisation (of halomethanes, three hydrides and three carbonyls), ωB97M-V is off by a mean of 0.25 eV (2.1%), which passes the limit of 3% that was set beforehand, as do its trends."], "members": [{"member": "e⁻ + VBr → V⁺ + Br + 2 e⁻", "note": "The spin–orbit shift, which is only rough for a transition metal's ions, is 0.15 eV for this value.", "ωB97M-V": 10.22, "PBE0-D3(BJ)": 10.46, "r²SCAN-D4": 10.72, "B2GP-PLYP-D3(BJ)": 10.27, "CCSD(T)": 10.41}, {"member": "e⁻ + VBr2 → VBr⁺ + Br + 2 e⁻", "note": "In r²SCAN-D4, VBr⁺ slid away from the electronic state that it started in.", "ωB97M-V": 11.36, "PBE0-D3(BJ)": 11.5, "r²SCAN-D4": 11.53, "B2GP-PLYP-D3(BJ)": 11.46, "CCSD(T)": 11.62}, {"member": "e⁻ + VBr3 → VBr2⁺ + Br + 2 e⁻", "note": "In B2GP-PLYP-D3(BJ), VBr3 slid away from the electronic state that it started in.", "ωB97M-V": 11.66, "PBE0-D3(BJ)": 11.69, "r²SCAN-D4": 11.72, "B2GP-PLYP-D3(BJ)": 11.61, "CCSD(T)": 11.7}, {"member": "e⁻ + VBr4 → VBr3⁺ + Br + 2 e⁻", "ωB97M-V": 11.31, "PBE0-D3(BJ)": 11.36, "r²SCAN-D4": 11.39, "B2GP-PLYP-D3(BJ)": 11.32, "CCSD(T)": 11.29}], "agreement": {"margin": 0.05, "all methods": {"on_each_member's_sign": {"agree": 4, "disagree": 0}, "on_each_pair's_order": {"agree": 5, "disagree": 0, "too_close_to_tell": 1}}, "PBE0-D3(BJ) against ωB97M-V": {"on_each_member's_sign": {"agree": 4, "disagree": 0}, "on_each_pair's_order": {"agree": 5, "disagree": 0, "too_close_to_tell": 1}, "mean_difference": 0.115, "mean_absolute_difference_as_percent_of_the_mean_size": 1.0, "mean_absolute_difference_in_changes_between_members_as_percent_of_their_mean_size": 16.5}, "r²SCAN-D4 against ωB97M-V": {"on_each_member's_sign": {"agree": 4, "disagree": 0}, "on_each_pair's_order": {"agree": 5, "disagree": 0, "too_close_to_tell": 1}, "mean_difference": 0.203, "mean_absolute_difference_as_percent_of_the_mean_size": 1.8, "mean_absolute_difference_in_changes_between_members_as_percent_of_their_mean_size": 32.3}, "B2GP-PLYP-D3(BJ) against ωB97M-V": {"on_each_member's_sign": {"agree": 4, "disagree": 0}, "on_each_pair's_order": {"agree": 5, "disagree": 0, "too_close_to_tell": 1}, "mean_difference": 0.0275, "mean_absolute_difference_as_percent_of_the_mean_size": 0.5, "mean_absolute_difference_in_changes_between_members_as_percent_of_their_mean_size": 11.2}, "CCSD(T) against ωB97M-V": {"on_each_member's_sign": {"agree": 4, "disagree": 0}, "on_each_pair's_order": {"agree": 5, "disagree": 0, "too_close_to_tell": 1}, "mean_difference": 0.117, "mean_absolute_difference_as_percent_of_the_mean_size": 1.1, "mean_absolute_difference_in_changes_between_members_as_percent_of_their_mean_size": 22.7}}}, {"quantity": "the threshold at 0 K of dissociative attachment, with the electron on what remains, in eV", "methods_and_checks": ["A threshold is the least energy that an electron has to bring for the parts at rest, with no barrier or resonance calculated, and a negative one means that the step gives out energy. Single points in PySCF, in a triple-zeta basis with diffuse functions (quadruple zeta for CCSD(T)), on ωB97X-D3(BJ) structures, with a shared spin–orbit shift and, unless the value is vertical, zero-point energy. A member may never have been made. Each ion has the lowest form that any start reached. Other isomers weren't searched for, and may lie lower. Thresholds of attachment aren't checked against measurements."], "members": [{"member": "e⁻ + VBr → V⁻ + Br", "note": "The spin–orbit shift, which is only rough for a transition metal's ions, is 0.15 eV for this value.", "ωB97M-V": 3.14, "PBE0-D3(BJ)": 3.3, "r²SCAN-D4": 3.44, "B2GP-PLYP-D3(BJ)": 3.26, "CCSD(T)": 3.17}, {"member": "e⁻ + VBr2 → VBr⁻ + Br", "note": "The methods disagree on the spin of VBr⁻: the sextet is lower in PBE0-D3(BJ) and r²SCAN-D4, by up to 0.15 eV. The relaxed VBr⁻ is taken as the quartet in every method.", "ωB97M-V": 2.77, "PBE0-D3(BJ)": 3.05, "r²SCAN-D4": 3.21, "B2GP-PLYP-D3(BJ)": 2.96, "CCSD(T)": 2.96}, {"member": "e⁻ + VBr3 → VBr2⁻ + Br", "note": "In B2GP-PLYP-D3(BJ), VBr3 slid away from the electronic state that it started in.", "ωB97M-V": 0.86, "PBE0-D3(BJ)": 1.04, "r²SCAN-D4": 1.4, "B2GP-PLYP-D3(BJ)": 1.02, "CCSD(T)": 1.2}, {"member": "e⁻ + VBr4 → VBr3⁻ + Br", "note": "ωB97M-V is 0.80 eV from CCSD(T) for this value, so the main value is unsure. CCSD(T) is unsure, since its triples move it by 1.47 eV for this value.", "ωB97M-V": -1.23, "PBE0-D3(BJ)": -0.66, "r²SCAN-D4": 0.04, "B2GP-PLYP-D3(BJ)": -0.14, "CCSD(T)": -0.43}], "agreement": {"margin": 0.05, "all methods": {"on_each_member's_sign": {"agree": 3, "disagree": 0, "too_close_to_tell": 1}, "on_each_pair's_order": {"agree": 6, "disagree": 0}}, "PBE0-D3(BJ) against ωB97M-V": {"on_each_member's_sign": {"agree": 4, "disagree": 0}, "on_each_pair's_order": {"agree": 6, "disagree": 0}, "mean_difference": 0.297, "mean_absolute_difference_as_percent_of_the_mean_size": 14.9, "mean_absolute_difference_in_changes_between_members_as_percent_of_their_mean_size": 8.9}, "r²SCAN-D4 against ωB97M-V": {"on_each_member's_sign": {"agree": 3, "disagree": 0, "too_close_to_tell": 1}, "on_each_pair's_order": {"agree": 6, "disagree": 0}, "mean_difference": 0.637, "mean_absolute_difference_as_percent_of_the_mean_size": 31.9, "mean_absolute_difference_in_changes_between_members_as_percent_of_their_mean_size": 20.0}, "B2GP-PLYP-D3(BJ) against ωB97M-V": {"on_each_member's_sign": {"agree": 4, "disagree": 0}, "on_each_pair's_order": {"agree": 6, "disagree": 0}, "mean_difference": 0.39, "mean_absolute_difference_as_percent_of_the_mean_size": 19.5, "mean_absolute_difference_in_changes_between_members_as_percent_of_their_mean_size": 19.6}, "CCSD(T) against ωB97M-V": {"on_each_member's_sign": {"agree": 4, "disagree": 0}, "on_each_pair's_order": {"agree": 6, "disagree": 0}, "mean_difference": 0.34, "mean_absolute_difference_as_percent_of_the_mean_size": 17.0, "mean_absolute_difference_in_changes_between_members_as_percent_of_their_mean_size": 16.4}}}]}